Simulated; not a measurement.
{"formula": "Cs2TiCl6", "space_group": "Fm-3m", "property": "spin–orbit splittings at the band edges", "method": {"name": "r²SCAN with spin–orbit coupling", "program": "dft", "known_error": "In our tests on 11 semiconductors with no atom heavier than tellurium, r²SCAN's split-off energies were typically 5% under the measured ones (in Carrier and Wei, arXiv:cond-mat/0403409), while its gaps are usually too narrow, and its spin splittings have had only one test against measurement (Sakano et al., arXiv:1205.3005)."}, "notes": ["The bands, and so the gap, were made self-consistent with spin–orbit coupling, with no atom moved.", "The crystal has an inversion, which with time reversal keeps every level twofold, so no band's spins are split.", "The remaining notes are on the crystal's structure and ground state.", "The gap of a halide in r²SCAN+rVV10 is typically 25 to 35% too narrow, by our tests."], "structure": {"cell": {"a": 10.149}, "sites": [["Cs", "8c", 0.25, 0.25, 0.25], ["Ti", "4a", 0, 0, 0], ["Cl", "24e", 0.2318, 0, 0]], "relaxed_in": "r²SCAN+rVV10", "starting_structure": "a measured one from the Crystallography Open Database"}, "values": {"r²SCAN_gap_without_the_coupling_eV": 2.53, "r²SCAN_gap_with_the_coupling_eV": 2.51, "valence_top_at": "Γ", "conduction_bottom_at": "X", "valence_spin_splitting_meV": 0, "valence_spin_splitting_coefficient_α_eV_Å": 0, "conduction_spin_splitting_meV": 0, "conduction_spin_splitting_coefficient_α_eV_Å": 0}, "measured": ["Measured on Cs2TiCl6 (Fm-3m): optical gap 2.54 eV (film, optical absorption onset)."], "ground_state": {"method": "r²SCAN+rVV10", "program": "dft", "energy_above_hull_meV_per_atom": 0, "magnetic_order": "none"}, "notes_on_the_results": {"notes": ["Without the coupling, the valence edge at Γ is a threefold level. With it, the second pair of levels there lies under 1 meV lower than the first, and the third 66 meV lower. The closest fit to one threefold level has a split-off energy of 66 meV. That doesn't count as a value, since without the coupling another level lies only 201 meV beyond it, and may be among those pairs.", "Without the coupling, the conduction edge at X has three levels within 276 meV. With it, the second pair of levels there lies 264 meV higher than the first, and the third 292 meV higher. The closest fit to one threefold level has a split-off energy of 41 meV. That doesn't count as a value, since unrelated levels can fit so small an energy by chance."]}, "run_times": {"this_property": ["r²SCAN single point, 2 runs (9 atoms): 5 s (4×4×4 k-mesh) and 7 s (6×6×6 k-mesh) on 4 vCPUs (AMD EPYC).", "r²SCAN single point with band energies, 2 runs (9 atoms, 4×4×4 k-mesh): 5 s (bands at 5 k-points) and 8 s (bands at 20 k-points) on 4 vCPUs (AMD EPYC).", "r²SCAN+SOC single point with band energies (9 atoms, 4×4×4 k-mesh, with a search for the band edges over many further k-points): 7 s on 16 vCPUs (AMD EPYC).", "Together these used 3.5 vCPU-minutes."]}}